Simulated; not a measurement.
{"formula": "AuSn3", "space_group": "I4/mmm", "property": "orbital make-up of the electronic states", "method": {"name": "r²SCAN, with Löwdin's projections of the states", "program": "our DFT code", "known_error": "In our tests on 61 crystals, our DFT code and VASP agreed within 0.05 eV on a centre and 1 point on a share nine times in ten, but another choice of orbitals often changes a share by 10 to 60% of itself, and typically moves a centre by 0.1 eV, or by 0.3 for an early metal's d and 0.7 for a metal's p."}, "notes": ["Our DFT code projects the states on free atoms' orbitals, made orthogonal by Löwdin's method, and our own script averages over energy, so counts and shares are approximate.", "A shell's centre is the mean energy of the middle 80% of its filled states, over all its element's atoms, and its marks are the means around their 10% and 90% points. Its count includes its share of the bonds, so a formally empty shell has one too.", "Energies are from the Fermi level, and states are counted down to −12 eV, or −17 for Sn 5s and Sn 5p. A shell may have gaps between its marks, so its centre is a mean and needn't be a level. Weight in a distant band can pull a mark far out, and the centre too.", "Densities of states are of both spins, and are converged to about 5%, except beside narrow peaks and in dips. Those at the Fermi level are averaged over about 0.1 eV, so beside a steep edge they take in its tail.", "The rest of the states lies in shells that aren't named, such as most elements' outer s, or in no orbital, as between the atoms. Most metals' empty p shells aren't projected on, so their neighbours' counts and shares take in part of that weight.", "These states are calculated without spin–orbit coupling, which would split Au 5d and Sn 5p.", "The remaining notes are on the crystal's structure and ground state.", "r²SCAN puts grey tin, the reference for Sn, about 0.1 eV per atom too far below white tin, the metal (against the real difference in Mehl et al., arXiv:2010.07168). So a metal's formation energy can be about 0.1 eV too high for each Sn atom, as our fit to measured intermetallics also finds, with a wide scatter. That changes its energy above the hull only where elemental Sn is a competing phase."], "structure": {"cell": {"a": 4.069, "c": 12.462}, "sites": [["Au", "2a", 0, 0, 0], ["Sn", "2b", 0, 0, 0.5], ["Sn", "4e", 0, 0, 0.2164]], "relaxed_in": "r²SCAN", "starting_structure": "a calculated one from the Alexandria database"}, "values": {"filled_shells": {"Au 5d": {"electrons_per_atom": 9.6, "centre_eV": -5.12, "lower_mark_eV": -6.3, "upper_mark_eV": -4.0}, "Sn 5s": {"electrons_per_atom": 1.6, "centre_eV": -7.02, "lower_mark_eV": -9.9, "upper_mark_eV": -2.3}, "Sn 5p": {"electrons_per_atom": 2.5, "centre_eV": -3.16, "lower_mark_eV": -7.8, "upper_mark_eV": -0.6}}, "states_at_the_fermi_level_per_eV_per_atom": 0.34, "mean_states_per_eV_per_atom_in_ranges_from_the_fermi_level": {"−1.5 to 0 eV": 0.46, "−0.3 to 0 eV": 0.37, "0 to 0.3 eV": 0.37, "0 to 1.5 eV": 0.47}, "shares_at_the_fermi_level_percent": {"Sn 5p": 80, "Sn 5s": 9, "Au 5d": 5, "the rest": 6}, "states_at_the_fermi_level_per_eV_per_atom_of_its_element": {"Au 5d": 0.066, "Sn 5s": 0.041, "Sn 5p": 0.36}}, "ground_state": {"method": "r²SCAN", "program": "our DFT code", "energy_above_hull_meV_per_atom": 83, "magnetic_order": "none"}, "notes_on_the_results": {"notes": ["Within 1.5 eV of the Fermi level the density of states, per eV and atom and averaged over about 0.1 eV, is highest (0.56) at +0.75 eV. Within 1.5 eV of the Fermi level it is lowest (0.34) at the Fermi level."]}, "run_times": {"this_property": ["Our DFT code, r²SCAN single point with density of states (4 atoms, 9×9×9 k-mesh, 17×17×17 k-mesh for the density of states): 39 s on 4 vCPUs (Intel Xeon)."]}}